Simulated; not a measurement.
{"formula": "RbInSnBr6", "space_group": "P312", "property": "band gap", "method": {"name": "HSE06, without phonons or spin–orbit coupling, but for the values that name the coupling", "program": "dft", "known_error": "In our tests on 31 oxides and halides of Zn, Cd, Ga, In, Ge, Sn or Sb, HSE06's gap was nearly always narrower than the measured one, by 0.55 eV on average."}, "notes": ["HSE06's band edges were sought on its k-mesh, at points where the ground state's bands lie at or near their edges, and where its own levels pointed to a narrower gap. So a place that symmetry doesn't fix is usually taken from those bands, and is only rough.", "The change that spin–orbit coupling makes to the gap is from HSE06 made self-consistent with it.", "Coordinates of k are in the reciprocal axes of the conventional cell."], "values": {"band_gap_eV": 2.78, "gap_type": "indirect", "valence_top_at": "near k = (0.67, −0.33, 0.23)", "conduction_bottom_at": "Γ", "least_direct_gap_eV": 3.16, "least_direct_gap_at": "near k = (0.17, 0, 0)", "band_gap_with_spin_orbit_eV": 2.73, "least_direct_gap_with_spin_orbit_eV": 3.12}, "structure": {"cell": {"a": 7.408, "c": 7.058}, "sites": [["Rb", "1a", 0, 0, 0], ["In", "1d", "1/3", "2/3", 0.5], ["Sn", "1f", "2/3", "1/3", 0.5], ["Br", "6l", 0.029, 0.3857, 0.2743]], "relaxed_in": "r²SCAN+rVV10", "starting_structure": "a calculated one from the Alexandria database"}, "ground_state": {"method": "r²SCAN+rVV10", "program": "dft", "energy_above_hull_meV_per_atom": 53, "band_gap_eV": 2.21, "band_gap_with_spin_orbit_eV": 2.17, "magnetic_order": "none"}, "run_times": {"this_property": ["HSE06 single point with band energies, 2 runs (9 atoms): 11 s (12 k-points, bands at 2 k-points) and 22 s (36 k-points, bands at 6 k-points) on 16 vCPUs (AMD EPYC).", "HSE06+SOC single point with band energies (9 atoms, 12 k-points, bands at 2 k-points): 1.7 min on 16 vCPUs (Intel Xeon).", "Together these used 35 vCPU-minutes."]}}